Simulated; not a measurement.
{"defect": "a vacancy of O", "passivant": "F", "place": "1.6 Å into the amorphous SiO₂ from interface 1, amorphous InGaZnO₄ under amorphous SiO₂", "stack": "amorphous SiO₂ on amorphous InGaZnO₄", "series": ["the passivants of one O vacancy (at O105, a vacancy of O) in a stack of amorphous SiO₂ on amorphous InGaZnO₄, by the passivant", "F at the O vacancy of amorphous SiO₂ in a stack of amorphous SiO₂ on amorphous InGaZnO₄, by its depth at interface 1, amorphous InGaZnO₄ under amorphous SiO₂"], "model": "The clean cell has 245 atoms and is 11.0 × 11.0 Å in the plane. It repeats 14 Å of amorphous InGaZnO₄ and 12 Å of amorphous SiO₂, with no vacuum. The periodic stack has 14 Å of amorphous InGaZnO₄ and 12 Å of amorphous SiO₂, with two abrupt interfaces and no hydrogen. Both glasses were melted and quenched together, with walls to keep their cations from mixing, on the learned potential NEP89, and then annealed on the learned potential PET-MAD, while a restraint kept the layers from polarising along the normal. This one was chosen from 8 that r²SCAN relaxed, by their energies, gaps, built-in fields and odd coordinations. r²SCAN aged it by keeping whichever of 644 local disturbances lowered it, and relaxed its atoms and its period at a fixed area. The disorder of so small a cell leaves a built-in field of about 0.6 V/nm in the amorphous SiO₂, in r²SCAN. It is one model of many possible local structures.", "method": "Plane-wave PAW DFT in our DFT code, with waves that fade out about a cutoff of 510 eV and end at 561, the one k-point (¼, ¼, ¼) and 0.01 eV of Gaussian smearing. The meta-GGA r²SCAN and the screened hybrid HSE06 each relaxed all the atoms, at a fixed lattice. The learned potential PET-MAD, which knows no charge, relaxed 56 starts of the bare defect and 46 with the passivant, and proposed their forms. Rough neutral single points, and then the relaxed states' orbitals, suggested which charges could be stable with the Fermi level between about -0.5 and 4.2 eV on HSE06's scale below. No charge past ±4 was tried, nor past ±2 in a cell that differs from the clean one only by an O atom or an added H. r²SCAN relaxed the likeliest forms, and any that were built by rule, with the charge +2, +1 or 0 when bare and +1 or 0 with the passivant. In each charge that the bare defect or the passivated one held, it also relaxed any new form among the lowest two that another learned potential found from those forms and 32 or more distortions. For the bare and the passivated defect that search had two rounds, whose starts and forms are counted together, repeats included. The second had more and other distortions, and handed up to twice as many forms to r²SCAN. HSE06 relaxed the lowest of them, and further starts. Each charge's lowest state was then solved again with a free spin and a search for lower electronic states. A charge counts only if it stays at the defect, and its periodic images are removed by this study's own solution of Komsa and Pasquarello's model for layered dielectrics. The single points are only of the charges that HSE06 holds. So small a cell can't show a shallow level. A layer's band edges are calculated apart, in the same functional on a k-mesh, and lined up by the potential at its inner atoms. They are the bulk material's, and lack a thin layer's confinement, though a monolayer's are those of the lone sheet. A crystal's have r²SCAN's shift from spin–orbit coupling, which nothing else has, and a glass's lie in the tails of its bands. No energy has vibrations or temperature.", "known_errors": "Against 10 measured activation energies of H₂'s reaction with dangling bonds and of the H's loss, with zero-point terms, HSE06 was 0.35 eV off on average (16% of their size). That missed our marks, but beat predicting no change between like cases. The others' mean misses were: HISS 0.36 eV (17%), r²SCAN 0.39 eV (18%). At the Si and Ge of a channel, its barriers counted from H₂ in the gas were on average 0.33 eV too low (21%), and its energies to free an H atom 0.48 eV too high (18%). Some of the measured barriers count from H₂ dissolved in the oxide, which could move that first error by 0.1 eV (6%) either way. Those are all in Si, SiGe, SiC or SiO₂, and no other material's, passivant's or step's energy was checked. r²SCAN's anharmonic X–H stretches were on average 2.6% from 12 measured ones, some of them on free surfaces. That failed our check, as it did no better between like cases than predicting no change. Against 10 measured levels of dangling bonds at Si and SiC under SiO₂, HSE06 was 0.58 eV off on average (28% of the gap). That failed our check, as it did no better between like cases than predicting no change. On Si its +1/0 levels were on average 0.31 eV too low (28%), and its 0/−1 levels 0.13 eV too high (12%). On SiC those of a C adatom over a second-layer C, which may not be the measured centre, were 2.01 eV too high (62%). Against 46 measured levels of main-group defects in bulk crystals, placed in the middle of such stacks' channels, HSE06 gave a value for 43, and was 0.13 eV off on average (7% of the gap). That missed our marks, but beat predicting no change between like cases. Against 24 measured levels of transition metals placed likewise, HSE06 was 0.18 eV off on average (13% of the gap). That passed our check. Against 9 measured levels in insulators, which are less surely assigned, HSE06 gave a value for 7, and was 0.54 eV off on average (8% of the insulator's calculated gap), mostly too low. That missed our marks, but beat predicting no change between like cases. Against 36 measured valence offsets at insulators, HSE06 was 0.73 eV off on average (36% of their size), mostly too low. That missed our marks, but beat predicting no change between like cases. HSE06's isotropic hyperfine couplings were a median of 22% from 9 measured ones. That missed our marks, but beat predicting no change between like cases. This stack's HSE06 barrier for holes from amorphous InGaZnO₄ into amorphous SiO₂, as a mean over its interfaces, is 0.81 eV (51%) under one laboratory's measurement. A 4×4 k-mesh moved r²SCAN's formation energies of seven defects by up to 0.03 eV (about 1%) in a stack on Si that is 12 Å wide, and a Si vacancy's by 0.18 eV (about 5%) in one of 11 Å. The search for forms had one round unless the method says two, and it can miss a lower one, above all in a glass. After one round, a harder search put some charge over 0.1 eV lower in r²SCAN in 18 of 70 random defects, by 0.55 eV on average (19% of those formation energies) and up to 1.3. After two, a third round did so in 8 of 50 others, by 0.47 eV on average (23% of those formation energies) and up to 1.0. A state with fewer than two unpaired electrons had our DFT code's light search for lower electronic states, and its standard one lowered none of 180 such states. In 139 defects, VASP's r²SCAN levels on the same structures differed by 0.02 eV on average (0.8% of the first layer's HSE06 gap). In 73 cases drawn at random, a wider search from another seed found a passivated form over 0.1 eV lower in r²SCAN for 21, by up to 3.44 eV (74% of its binding energy). In 69 cases, VASP's r²SCAN binding energy on the same structures differed by 0.03 eV on average (0.5%).", "notes": ["The lone interstitial: In HSE06's charge −1 it brings the new bonds In21–O82 and Si166–F246. Charge +1 is lower in part of the gap, with holes in a new bond between two of the stack's anions beside the F.", "Bare: In r²SCAN charge +1 lies 1.33 eV lower, by its relaxation alone, once the defect has moved to a site nearby, which isn't counted here.", "Bare: The defect may have further levels in its own layer's wider gap, since a charge whose orbital lies in the bands of amorphous InGaZnO₄ can't be kept on it here.", "Bare: At a level outside the gap of amorphous InGaZnO₄, one of the two charges would in time give its carrier to those bands. It stays at the defect here, since this thin cell's gap is wider or its own atoms hold it.", "With the passivant: In charge +1 the atoms ended in different forms in HSE06 and r²SCAN, so part of their difference is one of structure.", "With the passivant: In HSE06's charge +1 the stack has rebonded well beyond the defect, and an atom over 5 Å away has moved by over 1 Å. Its energy and levels include that rearrangement.", "With the passivant: Other charges were tried only in r²SCAN, which gave none that HSE06 took up. This cell can't show a shallow level.", "With the passivant: The defect may have further levels in its own layer's wider gap, since a charge whose orbital lies in the bands of amorphous InGaZnO₄ can't be kept on it here."], "conventions": "Edges, levels and orbitals count from each functional's own valence edge of amorphous InGaZnO₄, where that layer comes nearest to the bare defect, though a lone interstitial inside that layer counts from the edge at its own place. A built-in field makes that edge vary with depth, which moves any energy that changes the charge. A binding energy is what it takes to remove the passivant, and a reaction energy is negative where passivation gives energy off. An energy at an edge or at mid-gap has the Fermi level there in amorphous InGaZnO₄, and each defect in its lowest held charge. Atoms keep their numbers in the clean stack, added ones follow those, and z runs across the layers. Each near atom is at its periodic image nearest the defect, so a bond may cross the cell's edge. An IAO charge is an atom's charge in our DFT code's intrinsic atomic orbitals.", "band_edges_eV": {"HSE06": {"amorphous InGaZnO₄": {"valence": 0.0, "conduction": 2.62}, "amorphous SiO₂": {"valence": -0.48, "conduction": 6.99}}, "HISS": {"amorphous InGaZnO₄": {"valence": 0.0, "conduction": 3.55}, "amorphous SiO₂": {"valence": -0.62, "conduction": 7.92}}, "TASK": {"amorphous InGaZnO₄": {"valence": 0.0, "conduction": 2.47}, "amorphous SiO₂": {"valence": -0.69, "conduction": 7.81}}, "r²SCAN": {"amorphous InGaZnO₄": {"valence": 0.0, "conduction": 1.51}, "amorphous SiO₂": {"valence": -0.5, "conduction": 5.86}}}, "binding_energy_eV": {"against a free F atom": {"with both in charge +1": {"HSE06": 8.02, "HISS": 8.42, "r²SCAN": 7.89}, "at the valence edge": {"HSE06": 3.0, "HISS": 2.66, "r²SCAN": 3.99}, "at mid-gap": {"HSE06": 4.31, "HISS": 4.44, "r²SCAN": 4.75}, "at the conduction edge": {"HSE06": 5.63, "HISS": 6.22, "r²SCAN": 5.5}}, "against interstitial F, as found at one place 3.8 Å into the amorphous SiO₂": {"at the valence edge, with that as the fluoride ion": {"HSE06": 2.82, "r²SCAN": 2.55}, "at mid-gap, with that as the fluoride ion": {"HSE06": 2.82, "r²SCAN": 2.55}, "at the conduction edge, with that as the fluoride ion": {"HSE06": 2.82, "r²SCAN": 2.55}, "at the valence edge, with that in its lowest charge, which in HSE06 is +1": {"r²SCAN": 2.55}}}, "reaction_energy_at_mid-gap_eV": {"exchanging atoms with F₂ molecules": {"HSE06": -3.54, "HISS": -3.79, "r²SCAN": -3.89}, "from HF, giving off 1/2 H₂": {"HSE06": -0.63, "HISS": -0.75, "r²SCAN": -1.07}}, "effect on the gap of amorphous InGaZnO₄": {"bare, it has the charge +2 across the gap, as a fixed charge or an ionised donor; with the passivant, it has the charge +1 across the gap, as a fixed charge or an ionised donor": ["HSE06", "HISS", "r²SCAN"]}, "lowest_held_charges_as_the_Fermi_level_rises_through_that_gap": {"bare": {"HSE06": ["+2"], "HISS": ["+2"], "TASK": ["+2", "0"], "r²SCAN": ["+2"]}, "passivated": {"HSE06": ["+1"], "HISS": ["+1"], "r²SCAN": ["+1"]}}, "charge_transition_levels_eV": {"bare": {"+2/+1, which are never the lowest together in HSE06": {"HSE06": 5.02, "HISS": 5.76, "TASK": 3.67, "r²SCAN": 3.9}, "+2/0": {"HSE06": 3.17, "HISS": 3.79, "TASK": 2.11, "r²SCAN": 2.22}, "+1/0, which are never the lowest together in HSE06": {"HSE06": 1.32, "HISS": 1.82, "TASK": 0.55, "r²SCAN": 0.54}}, "passivated": "No deep level was found."}, "agreement_of_the_functionals": {"spread_of_the_binding_energy_at_mid-gap": "0.44 eV, or 10% of HSE06's binding energy", "all_give_the_reaction_with_the_elements_one_sign": true, "all_give_one_effect_on_the_gap": true}, "bare_at_mid-gap_in_HSE06": [{"charge": "+2", "net_spin_moment_mu_B": 0, "atoms": [{"atom": "Si174", "bonds_angstrom": {"O116": 1.56, "O243": 1.568, "O244": 1.67, "O207": 1.736}, "bond_angles_degrees": [87.2, 101.4, 111.1, 115.1, 118.9, 120.4], "iao_charge": 1.78, "iao_charge_in_the_clean_stack": 1.8}, {"atom": "Si149", "bonds_angstrom": {"O194": 1.606, "O200": 1.613, "O107": 1.628, "O176": 1.65}, "bond_angles_degrees": [99.2, 105.1, 109.3, 110.6, 115.1, 116.1], "iao_charge": 1.75, "iao_charge_in_the_clean_stack": 1.76}, {"atom": "Zn56", "bonds_angstrom": {"O63": 1.975, "O67": 2.017, "O130": 2.095, "O107": 2.168, "O194": 2.193}, "iao_charge": 1.55, "iao_charge_in_the_clean_stack": 1.55}, {"atom": "Ga11", "bonds_angstrom": {"O61": 1.808, "O178": 1.845, "O65": 1.864, "O205": 1.873}, "bond_angles_degrees": [86.4, 97.6, 101.2, 116.2, 117.9, 129.6], "iao_charge": 1.08, "iao_charge_in_the_clean_stack": 1.05}, {"atom": "O176", "bonds_angstrom": {"Si149": 1.65, "Si147": 1.657}, "bond_angles_degrees": [144.0], "iao_charge": -0.91, "iao_charge_in_the_clean_stack": -0.86}, {"atom": "In25", "bonds_angstrom": {"O83": 2.045, "O188": 2.059, "O203": 2.108, "O202": 2.122, "O123": 2.148}, "iao_charge": 1.19, "iao_charge_in_the_clean_stack": 1.19}, {"atom": "O184", "bonds_angstrom": {"Si151": 1.6, "Zn52": 1.988, "In30": 2.306}, "bond_angles_degrees": [99.2, 117.4, 137.6], "iao_charge": -0.98, "iao_charge_in_the_clean_stack": -1.01}, {"atom": "In30", "bonds_angstrom": {"O127": 2.028, "O107": 2.04, "O123": 2.129, "O184": 2.306, "O244": 2.332}, "iao_charge": 1.33, "iao_charge_in_the_clean_stack": 1.3}], "distances_across_the_defect_angstrom": {"Si149–Zn56": 2.85, "Si174–Zn56": 3.97, "Si174–Si149": 4.84}, "new_bonds_angstrom": {"Ga9–O231": 2.12, "In30–O184": 2.31, "In30–O244": 2.33, "Zn49–O61": 2.09, "Zn49–O202": 2.13, "Zn53–O123": 2.06, "Zn54–O108": 2.17, "Zn56–O107": 2.17, "Si149–O176": 1.65, "Si174–O207": 1.74}, "broken_bonds_angstrom": {"Ga11–O176": 3.26, "In25–O184": 2.7, "In30–O176": 3.27, "Zn49–O100": 3.2, "Zn49–O178": 2.78, "Zn53–O207": 2.33, "Zn54–O61": 3.5}, "largest_move_of_a_host_atom_angstrom": {"within 5 Å": 1.6, "beyond": 0.99}, "included_correction_for_periodic_images_eV": 0.31}], "passivated_in_HSE06": [{"charge": "+1", "net_spin_moment_mu_B": 0, "atoms": [{"atom": "F246", "bonds_angstrom": {"Si174": 1.582}, "iao_charge": -0.53}, {"atom": "Ga11", "bonds_angstrom": {"O61": 1.808, "O178": 1.843, "O65": 1.867, "O205": 1.88}, "bond_angles_degrees": [86.6, 97.0, 102.4, 114.2, 117.2, 130.7], "iao_charge": 1.08, "iao_charge_in_the_clean_stack": 1.05}, {"atom": "O176", "bonds_angstrom": {"Si149": 1.642, "Si147": 1.654}, "bond_angles_degrees": [143.9], "iao_charge": -0.91, "iao_charge_in_the_clean_stack": -0.86}, {"atom": "In25", "bonds_angstrom": {"O83": 2.039, "O188": 2.064, "O123": 2.121, "O203": 2.124, "O202": 2.148}, "iao_charge": 1.18, "iao_charge_in_the_clean_stack": 1.19}, {"atom": "O184", "bonds_angstrom": {"Si151": 1.638, "Zn52": 1.972, "In30": 2.207}, "bond_angles_degrees": [101.5, 119.4, 134.7], "iao_charge": -0.99, "iao_charge_in_the_clean_stack": -1.01}, {"atom": "In30", "bonds_angstrom": {"O107": 2.02, "O127": 2.034, "O123": 2.162, "O184": 2.207, "O244": 2.338, "O202": 2.47}, "iao_charge": 1.32, "iao_charge_in_the_clean_stack": 1.3}, {"atom": "Zn49", "bonds_angstrom": {"O203": 1.929, "O226": 2.026, "O61": 2.074, "O202": 2.095}, "bond_angles_degrees": [82.9, 92.1, 101.7, 103.0, 126.7, 136.0], "iao_charge": 1.53, "iao_charge_in_the_clean_stack": 1.52}, {"atom": "O100", "bonds_angstrom": {"Ga20": 1.824, "Ga2": 1.981, "Ga13": 2.044}, "bond_angles_degrees": [93.2, 108.9, 144.1], "iao_charge": -0.82, "iao_charge_in_the_clean_stack": -0.9}], "new_bonds_angstrom": {"Ga9–O231": 2.17, "In30–O184": 2.21, "In30–O244": 2.34, "Zn49–O61": 2.07, "Zn49–O202": 2.09, "Zn53–O123": 2.07, "Zn54–O108": 2.18, "Zn56–O107": 2.3, "Si149–O176": 1.64, "Si174–F246": 1.58}, "broken_bonds_angstrom": {"Ga11–O176": 3.17, "In25–O184": 2.68, "In30–O176": 3.41, "Zn49–O100": 3.24, "Zn49–O178": 2.82, "Zn54–O61": 3.46}, "largest_move_of_a_host_atom_angstrom": {"within 5 Å": 1.57, "beyond": 1.02}, "included_correction_for_periodic_images_eV": 0.08, "near_atoms_angstrom": {"F246": [0.0, 0.0, 0.0], "Si174": [0.81, -1.22, -0.6], "O116": [2.1, -1.42, 0.3], "O243": [1.18, -1.02, -2.13], "O107": [-1.93, -0.71, -1.66], "O244": [-0.09, -2.6, -0.45], "Zn56": [-0.81, 1.19, -2.3], "O63": [1.09, 1.75, -2.17], "O200": [-3.17, -0.05, 0.62], "Si149": [-3.14, 0.12, -0.99], "Si161": [2.41, -1.37, 1.87], "O97": [2.41, 0.18, 2.33], "O194": [-2.66, 1.62, -1.32], "O177": [1.25, 3.39, -0.2], "O197": [1.26, -2.17, 2.66], "In30": [-2.01, -2.73, -1.77], "Si165": [1.68, 3.2, -1.76], "Si151": [0.52, -4.09, -0.93], "O123": [-0.79, -2.34, -3.51], "O176": [-4.48, -0.37, -1.81], "O184": [-0.76, -4.54, -1.85], "Zn52": [-1.11, 4.54, -2.15], "Si147": [4.95, -0.84, -1.63], "O127": [-3.57, -3.89, -1.17], "O61": [-2.89, -0.93, -4.9], "O65": [-4.31, 1.93, -3.94], "O202": [-3.11, -3.9, -3.65], "In25": [-1.15, -4.2, -4.47], "O83": [0.88, -4.27, -4.61], "Ga11": [-4.18, 0.33, -4.89], "Zn49": [-3.82, -2.76, -5.25], "O188": [-1.3, 4.92, -5.3], "O178": [5.28, -0.68, -5.06], "O203": [-2.26, -3.46, -6.13], "O205": [-4.59, 1.03, -6.59], "O226": [5.27, -3.4, -5.47], "Ga20": [4.47, -3.46, -7.23], "O100": [-5.19, -2.66, -8.18], "Ga13": [-3.44, -2.99, -9.18], "Ga2": [5.0, -1.65, -9.69]}}], "higher_forms_with_the_passivant": {"charge +1": {"r²SCAN": [{"eV_higher": 0.64, "net_spin_moment_mu_B": 0, "new_bonds_angstrom": {"Si149–F246": 1.81, "Si174–F246": 1.75}}, {"eV_higher": 0.69, "net_spin_moment_mu_B": 0, "new_bonds_angstrom": {"Si149–F246": 1.62, "Si174–O207": 1.77}, "broken_bonds_angstrom": {"In28–O207": 2.52}}]}}, "charges_tried_and_not_held_with_the_passivant": {"r²SCAN": {"0": "an electron lay in the stack's own empty states, wholly or in part"}}, "run_times": ["r²SCAN relaxation in our DFT code, 57 runs (244 to 246 atoms): 80 to 1,018 s each on 16 vCPUs (AMD EPYC, Intel Xeon).", "search of the defect's forms with the learned potential PET-MAD, 6 runs (244 to 246 atoms): 172 to 590 s each on 16 vCPUs (AMD EPYC, Intel Xeon).", "r²SCAN single point with a search for lower states in our DFT code, 11 runs (244 to 246 atoms): 123 to 373 s each on 16 vCPUs (AMD EPYC, Intel Xeon).", "r²SCAN rough single points on the proposed forms in our DFT code, 14 runs (244 to 246 atoms): 35 to 169 s each on 16 vCPUs (AMD EPYC, Intel Xeon).", "relaxations with a learned potential, and not DFT, 13 runs (244 to 246 atoms): 4 to 17 s each on one shared H100.", "HSE06 relaxation in our DFT code, 6 runs (244 to 246 atoms): 20 to 31 s each on one H200.", "HSE06 single point with a search for lower states in our DFT code, 8 runs (244 to 246 atoms): 34 to 50 s each on one H200.", "HSE06 relaxation in our DFT code, 3 runs (244 to 246 atoms): 19 to 69 s each on one H100.", "HISS single point with a search for lower states in our DFT code, 4 runs (244 to 245 atoms): 51 to 63 s each on one H200.", "HISS single point with a search for lower states in our DFT code (244 atoms): 62 s on one H100.", "TASK single point with a search for lower states in our DFT code, 4 runs (244 to 245 atoms): 119 to 280 s each on 16 vCPUs (AMD EPYC)."]}